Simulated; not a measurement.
{"formula": "AgInSnSe3", "space_group": "Cmcm", "property": "lattice thermal conductivity", "of": {"temperature_K": 300}, "method": {"name": "harmonic phonons by finite displacements in r²SCAN+rVV10", "program": "Our DFT code for the forces and phonopy 4.13 for the interpolation, with our own scripts for the force constants and sums", "known_error": "In our tests of r²SCAN, 11 of 136 crystals with a measured structure had an imaginary mode, and in 7 crystals whose lowest mode was at 20i to 73i cm⁻¹, VASP's lay within 9 cm⁻¹ of it."}, "notes": ["The values leave out spin–orbit coupling.", "The remaining notes are on the crystal's structure and ground state.", "r²SCAN+rVV10 puts Cu's and Ag's filled d levels too high, so such a compound's gap is typically 0.6 to 1.1 eV too narrow, and can close."], "caution": "Some of these results are doubtful; see the notes after them.", "values": {"conductivity_W_per_m_K": null}, "structure": {"cell": {"a": 3.923, "b": 13.795, "c": 10.978}, "sites": [["Ag", "4c", 0, 0.343, 0.25], ["In", "4a", 0, 0, 0], ["Sn", "4c", 0, 0.6805, 0.25], ["Se", "4c", 0, 0.0409, 0.25], ["Se", "8f", 0, 0.3643, 0.0191]], "relaxed_in": "r²SCAN+rVV10", "starting_structure": "a calculated one from the Open Quantum Materials Database"}, "ground_state": {"method": "r²SCAN+rVV10", "program": "our DFT code", "energy_above_hull_meV_per_atom": 44, "magnetic_order": "none"}, "notes_on_the_results": {"notes": ["No conductivity was calculated, since the Boltzmann equation needs every phonon to be real.", "There are imaginary modes at 2 of the 6 wavevectors that were calculated. The lowest calculated mode is 22i cm⁻¹ at Γ. It has 42% of its kinetic energy on Sn, 29% on In and 26% on Se. Sn moves furthest. So the crystal would probably distort at 0 K, unless zero-point motion prevents it. Heat can make such a structure stable, which harmonic phonons can't show."]}, "run_times": {"this_property": ["Our DFT code, r²SCAN+rVV10 single point, 55 runs: from 14 s (12 atoms, 192 k-points) to 2.4 min (24 atoms, 96 k-points) on 16 vCPUs, summing to 44 min.", "Our DFT code, r²SCAN DFPT permittivity and Born charges with their ground state (12 atoms, 96 k-points, 648-point k-mesh for the density and further k-points of its own for the field's response): 7.6 min on 16 vCPUs (Intel Xeon).", "phonopy, phonon spectrum and thermal properties from given force constants (12 atoms): 3 s on 4 vCPUs (AMD EPYC).", "phonopy, phonon density of states from given force constants (12 atoms): 2 s on 4 vCPUs (AMD EPYC).", "Together these used 14 vCPU-hours."]}}